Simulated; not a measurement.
{"formula": "CrTi3S6", "space_group": "R-3", "property": "surface energy and work function", "of": {"face": "(0 0 0 1)", "terminations": ["Cr, with 3 S at 1.48 Å beneath it as cut", "3 S, with Ti at 1.35 Å beneath it as cut"]}, "method": {"name": "r²SCAN on a slab", "program": "dft", "known_error": "In our r²SCAN tests on four faces of Fe and Ni, work functions were 0.25 to 1.0 eV too low, and Fe's mean surface energy matched measurement; other magnets' are untested."}, "notes": ["The slab was started in the crystal's magnetic order, and no other was tried at the face.", "The surface stress is rough: in our test on one face of a metal, it went from 0.8 to 1.9 N/m with the mesh and the thickness.", "The moments are sizes, for each element's outermost atoms, however deep those lie. Each is within a sphere whose radius is about 0.4 of its atom's shortest bond, so a change in that bond at the face changes the value by that alone.", "The cut breaks 9.9 Cr–S (2.44 Å) and 3.3 Cr–Ti (3.02 Å) bonds per nm², for the two new faces together.", "The slab's two sides differ, so its energy and stress are their means, and any pair of numbers is in the order of the terminations.", "The slab is bare and stoichiometric. A learned potential (PET-OMat) chose its cut and starting positions, from which r²SCAN relaxed it, with its middle held. A reconstruction may have been missed, and no other thickness was tried.", "The remaining notes are on the crystal's structure and ground state.", "Without a U, r²SCAN can turn an insulating sulfide or selenide with moments into a metal, as r²SCAN did GaV₄S₈ in our tests, though most such metals had no gap in HSE06 either.", "r²SCAN can give a metal moments that are too large, or that the real one lacks, and can choose the wrong order."], "structure": {"cell": {"a": 5.916, "c": 17.529}, "sites": [["Cr", "3a", 0, 0, 0], ["Ti", "3b", 0, 0, 0.5], ["Ti", "6c", 0, 0, 0.172], ["S", "18f", 0.0029, 0.34, 0.751]], "relaxed_in": "r²SCAN", "starting_structure": "a calculated one from the Alexandria database", "slab": {"atoms": 20, "thickness_A": 11.7, "surface_cell": {"a": 5.92, "b": 5.92, "gamma": 120.0}}}, "values": {"mean_surface_energy_J_per_m2": 0.68, "work_function_eV": [2.98, 5.61], "mean_tensile_surface_stress_averaged_over_directions_N_per_m": -0.5, "outer_atoms_move_out_from_slab_middle_A": [{"Cr": -0.22}, {"S": -0.03}], "moment_within_spheres_of_topmost_atoms_μB": [{"Cr": 3.52}, {"Cr": 3.04}], "their_moment_within_spheres_in_the_crystal_μB": [{"Cr": 3.04}, {"Cr": 3.04}]}, "ground_state": {"method": "r²SCAN", "program": "dft", "energy_above_hull_meV_per_atom": 2, "magnetic_order": "antiferromagnetic"}, "notes_on_the_results": {"notes": ["Another cut of this face gives 0.64 J/m²."]}, "run_times": {"this_property": ["The learned potential PET-OMat, first guess at the structure, which DFT may not use (20 atoms): 10 s on 4 vCPUs (Intel Xeon).", "The learned potential PET-OMat, screening and relaxations of candidate slabs, 7 runs: from 7 s (at most 96 atoms) to 4.0 min (at most 96 atoms, 9 faces) on 16 vCPUs (AMD EPYC), summing to 10 min.", "r²SCAN relaxation in a fixed cell, 4 runs (spin-polarised, cell with vacuum): from 37 s (20 atoms, 49 k-points, 4 steps) to 20 min (120 atoms, 14 k-points, 5 steps) on 16 vCPUs (Intel Xeon), summing to 31 min.", "r²SCAN single point, 8 runs (spin-polarised): from 50 s (20 atoms, 100 k-points, cell with vacuum) to 9.6 min (120 atoms, 20 k-points, cell with vacuum) on 16 vCPUs (Intel Xeon), summing to 45 min.", "Together these used 23 vCPU-hours.", "These runs were for 4 cuts of its faces together."]}}